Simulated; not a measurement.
{"material": "amorphous SiO₂/largely crystalline HfO₂ with an oxide layer of 75% Tc and 25% Be", "family": "dipole layers between amorphous silica and largely crystalline hafnia", "design": {"dopant": "Be", "codopant": "Tc", "share": 75}, "added_cations_1e14_per_cm2": {"Be": 1.81, "Tc": 5.44}, "method": "Learned potentials made this structure. NEP89 quenched the two films, and PET-MAD relaxed them, and then, with every mass set to 25 u, melted the middle of the stack at 5000 K, held it at 3200 K for 4.5 ps, cooled it to 1400 K in 9 ps and then to 100 K, and relaxed it. r²SCAN at 500 eV (PAW, Γ point, dipole correction) then relaxed it for up to 12 steps, towards 0.12 eV/Å. Atoms tagged 0 stayed where the potentials put them, and those tagged 2 moved as one body. The undoped stacks' and crystalline oxides' values were calculated beforehand in the DFT code, with the same PAW files. A threshold shift is the vacuum step of a blank, which is the same stack with a layer of HfO₂, less this stack's. In trials with Tc alone, no chain of bonds joined the silica to the hafnia in 8 of 11 cells. The shift of such a cell is that of two separate faces with the oxide between them, and not of a bonded gate stack.", "check_against_measurements": "This method missed its check: for six elements, differences between mean shifts were 0.32 V off, where 0.25 was allowed and predicting no change gives 0.44. That supports a large change's direction, and not its size. The other quantities are unchecked. No measured shift was compared for Be. No measured shift was compared for Tc.", "limits": "There is no silicon channel, gate metal or fixed charge, and the layer was put at the interface by hand. The potentials have no explicit long-range electrostatics. PET-MAD's energies favour large dipoles more than r²SCAN's do, so it probably exaggerates differences between layers. The slab's free faces can set its gap. The melt's height is fixed by an assumed volume for each oxide, which the added thickness mostly repeats.", "note": "This is one small glass. Its step scatters from glass to glass by 0.6 to 1.2 V, depending on the layer, so only the mean of many is a prediction. A state's shares are as the DFT code divides it among the atoms, and another division would give other shares.", "zero_of_the_shifts": "The blank only adds HfO₂ to HfO₂, which should shift nothing, yet its vacuum step lies 0.26 ± 0.05 V from that of the stack with no layer, for an unknown cause. So the zero of these shifts is unsure by about that much, and those from the blank were mostly more negative than the measured ones.", "r2SCAN": {"vacuum_step_hafnia_less_silica_eV": -0.353, "slab_gap_eV": 0.729, "highest_filled_state_shares": {"O": 0.95, "Si": 0.0, "Hf": 0.05, "Tc": 0.0, "Be": 0.0}, "lowest_empty_state_shares": {"O": 0.49, "Si": 0.01, "Hf": 0.01, "Tc": 0.49, "Be": 0.0}, "threshold_shift_V": -0.101, "largest_force_left_eV_per_angstrom": 0.451, "dopants": {"Be": {"effective_coordination_number": 3.81, "oxygen_bond_angstrom": 1.643, "share_of_its_oxygens_on_Si": 0.0, "share_of_its_oxygens_on_Hf": 0.75}, "Tc": {"effective_coordination_number": 3.97, "oxygen_bond_angstrom": 1.726, "share_of_its_oxygens_on_Si": 0.16, "share_of_its_oxygens_on_Hf": 0.36}}, "Si_O_Si_bridges": 44, "oxygens_on_one_Si": 8, "O_O_bonds": 0}, "structure_from_the_learned_potentials": {"cell_angstrom": [10.5, 10.5, 32.0], "elements": "O O Si Si Si O O O Si O O Si O O Si O Si O Si Si O O O O O Si O Si O O O O Si O Si Si O O Si O O O O Si O O O O O O Si O O Si O O O O O O Si O Si O Si Si O O O Si Si O O O O O O O Hf O O Hf O Hf O Hf Hf O Hf O Hf Hf O O Hf O O O Hf O O O O O O Hf O O Hf O O Hf O O Hf O Hf O Hf O Hf Hf Hf O Hf O Hf O O O Hf O O O O O O O O O Hf O O Hf O O O Tc O Tc Be O O O Tc O O O Tc O O O O O O Tc O O O Be O O O O Tc", "tags": "1110001110011001101110100001111000000010001001111010111100111110101110002211112111212211122112112221222112211121111121111221221112121211221111121111111111111111111111111111111", "positions_angstrom": [[6.423, 8.495, 9.918], [5.458, 10.079, 14.522], [1.739, 6.144, 11.607], [5.177, 0.056, 7.203], [10.236, 8.836, 7.589], [8.065, 0.122, 8.902], [7.016, 3.766, 12.908], [10.486, 1.2, 9.838], [7.742, 0.549, 11.953], [1.141, 4.42, 7.983], [4.697, 5.555, 6.022], [3.204, 3.679, 10.777], [0.571, 0.837, 13.375], [2.021, 5.082, 5.618], [1.091, 3.98, 6.416], [2.645, 4.783, 11.845], [6.936, 7.154, 10.591], [6.965, 6.523, 7.166], [9.42, 10.45, 9.833], [5.78, 4.553, 9.988], [1.268, 6.135, 10.026], [5.476, 10.496, 8.766], [8.15, 6.704, 9.617], [4.266, 1.364, 6.804], [8.49, 2.088, 7.173], [3.159, 6.142, 6.148], [2.283, 10.496, 5.832], [5.584, 9.82, 10.22], [3.161, 4.449, 9.373], [2.368, 2.283, 10.717], [5.743, 6.049, 10.63], [9.384, 10.019, 6.793], [2.674, 8.983, 6.346], [4.204, 9.258, 6.924], [2.622, 1.268, 6.816], [8.585, 3.684, 6.83], [8.774, 4.814, 8.01], [2.877, 6.382, 7.736], [1.612, 1.057, 9.912], [6.706, 0.15, 6.597], [2.934, 7.616, 5.464], [1.292, 8.655, 7.178], [2.43, 7.602, 11.722], [8.154, 0.487, 7.324], [1.854, 2.555, 6.238], [8.857, 10.048, 11.287], [4.827, 3.522, 10.857], [2.898, 0.888, 15.018], [7.279, 4.018, 10.27], [9.471, 7.399, 7.396], [8.0, 3.523, 11.613], [7.084, 4.106, 6.239], [8.705, 6.032, 13.829], [1.742, 0.016, 14.135], [6.28, 0.261, 11.333], [7.366, 7.475, 12.122], [10.009, 3.853, 5.983], [5.543, 4.683, 8.386], [2.733, 9.723, 13.126], [0.579, 6.02, 12.723], [9.884, 5.061, 13.283], [9.361, 4.308, 11.933], [2.784, 9.182, 11.597], [2.164, 1.002, 8.376], [8.153, 7.494, 13.515], [2.068, 5.464, 8.799], [0.863, 9.721, 15.216], [1.85, 10.152, 10.694], [8.262, 1.976, 11.413], [8.352, 6.4, 8.028], [6.032, 5.204, 6.913], [10.206, 9.215, 9.17], [9.382, 3.34, 24.891], [1.876, 10.201, 24.272], [7.692, 4.551, 22.972], [7.558, 0.206, 19.569], [4.468, 4.002, 19.143], [2.517, 1.372, 18.784], [3.319, 8.601, 24.721], [0.078, 5.251, 22.571], [6.06, 8.743, 20.196], [8.05, 9.145, 20.874], [9.96, 8.685, 26.536], [5.901, 3.585, 23.652], [1.907, 1.606, 26.197], [3.088, 1.565, 24.534], [4.107, 8.392, 21.038], [4.952, 5.57, 23.755], [9.583, 10.48, 14.443], [4.136, 3.383, 24.687], [8.693, 1.422, 24.686], [0.528, 10.465, 22.502], [0.193, 8.513, 22.339], [6.817, 4.757, 25.431], [5.886, 10.479, 23.665], [2.701, 5.148, 22.532], [9.773, 7.035, 24.65], [7.219, 7.748, 26.462], [5.944, 6.621, 25.51], [5.025, 6.644, 21.396], [9.887, 10.176, 24.396], [1.511, 3.557, 24.397], [1.988, 8.653, 26.351], [6.815, 1.97, 24.318], [6.949, 3.677, 15.812], [0.633, 6.927, 26.111], [1.73, 6.817, 24.412], [1.97, 1.664, 22.792], [6.992, 6.074, 21.862], [8.352, 7.246, 21.156], [1.899, 5.032, 26.42], [3.542, 1.329, 21.364], [7.089, 2.26, 21.603], [1.845, 6.891, 17.562], [8.772, 1.708, 20.797], [5.024, 1.525, 19.886], [8.726, 5.245, 24.652], [8.499, 9.706, 16.285], [1.162, 3.579, 22.187], [5.308, 4.215, 21.75], [1.225, 6.892, 22.453], [3.03, 5.178, 24.712], [0.519, 3.389, 26.091], [3.729, 9.506, 19.263], [8.389, 8.544, 25.057], [9.902, 1.424, 26.379], [6.196, 3.339, 20.151], [10.132, 3.293, 20.597], [2.138, 7.25, 20.412], [7.386, 10.338, 25.055], [5.688, 10.321, 18.985], [9.923, 5.215, 26.432], [1.748, 4.173, 18.477], [5.403, 8.393, 24.274], [7.459, 6.917, 23.935], [2.056, 10.421, 20.934], [3.948, 6.768, 25.772], [4.314, 0.025, 24.959], [8.415, 7.145, 17.272], [4.618, 10.044, 21.985], [9.198, 4.224, 19.01], [4.663, 1.758, 22.973], [3.003, 8.06, 22.746], [0.694, 10.274, 25.985], [7.033, 7.705, 14.814], [9.215, 8.63, 13.755], [5.139, 0.664, 17.082], [1.038, 7.252, 18.975], [7.477, 9.762, 22.572], [10.195, 3.126, 16.239], [4.315, 5.438, 22.224], [10.292, 6.087, 19.315], [3.65, 9.045, 16.186], [4.961, 2.436, 14.394], [3.051, 3.104, 18.55], [3.59, 2.995, 16.97], [9.463, 4.655, 16.988], [0.365, 8.793, 18.814], [4.32, 10.485, 15.672], [9.732, 1.666, 22.757], [9.303, 1.76, 15.581], [10.149, 2.553, 17.932], [7.473, 4.986, 20.09], [10.136, 4.058, 14.494], [4.221, 9.324, 10.912], [6.001, 3.766, 14.422], [9.71, 10.415, 20.888], [7.859, 0.524, 13.533], [5.106, 5.186, 14.471], [2.475, 10.422, 19.428], [7.882, 2.729, 19.131], [6.178, 8.741, 17.404], [2.577, 3.051, 20.794], [1.333, 2.951, 15.98], [7.535, 8.297, 16.439]]}, "structure_after_r2SCAN": {"cell_angstrom": [10.5, 10.5, 32.0], "elements": "O O Si Si Si O O O Si O O Si O O Si O Si O Si Si O O O O O Si O Si O O O O Si O Si Si O O Si O O O O Si O O O O O O Si O O Si O O O O O O Si O Si O Si Si O O O Si Si O O O O O O O Hf O O Hf O Hf O Hf Hf O Hf O Hf Hf O O Hf O O O Hf O O O O O O Hf O O Hf O O Hf O O Hf O Hf O Hf O Hf Hf Hf O Hf O Hf O O O Hf O O O O O O O O O Hf O O Hf O O O Tc O Tc Be O O O Tc O O O Tc O O O O O O Tc O O O Be O O O O Tc", "tags": "1110001110011001101110100001111000000010001001111010111100111110101110002211112111212211122112112221222112211121111121111221221112121211221111121111111111111111111111111111111", "positions_angstrom": [[6.468, 8.536, 9.97], [5.49, 9.945, 14.303], [1.786, 6.163, 11.581], [5.177, 0.056, 7.203], [10.236, 8.836, 7.589], [8.065, 0.122, 8.902], [7.058, 3.823, 12.909], [10.503, 1.203, 9.833], [7.812, 0.609, 11.969], [1.141, 4.42, 7.983], [4.697, 5.555, 6.022], [3.216, 3.676, 10.767], [0.662, 0.86, 13.356], [2.021, 5.082, 5.618], [1.091, 3.98, 6.416], [2.644, 4.777, 11.829], [6.971, 7.174, 10.598], [6.965, 6.523, 7.166], [9.432, 10.459, 9.824], [5.794, 4.575, 9.988], [1.272, 6.145, 10.017], [5.476, 10.496, 8.766], [8.164, 6.716, 9.609], [4.266, 1.364, 6.804], [8.49, 2.088, 7.173], [3.159, 6.142, 6.148], [2.283, 10.496, 5.832], [5.636, 9.872, 10.239], [3.162, 4.448, 9.366], [2.399, 2.271, 10.707], [5.768, 6.076, 10.627], [9.384, 10.019, 6.793], [2.674, 8.983, 6.346], [4.204, 9.258, 6.924], [2.622, 1.268, 6.816], [8.585, 3.684, 6.83], [8.774, 4.814, 8.01], [2.877, 6.382, 7.736], [1.629, 1.049, 9.912], [6.706, 0.15, 6.597], [2.934, 7.616, 5.464], [1.292, 8.655, 7.178], [2.557, 7.581, 11.651], [8.154, 0.487, 7.324], [1.854, 2.555, 6.238], [8.894, 10.085, 11.293], [4.84, 3.55, 10.859], [3.056, 0.941, 14.883], [7.295, 4.042, 10.264], [9.471, 7.399, 7.396], [8.049, 3.58, 11.597], [7.084, 4.106, 6.239], [8.813, 6.073, 13.869], [1.841, 0.046, 14.123], [6.351, 0.331, 11.333], [7.47, 7.456, 12.115], [10.009, 3.853, 5.983], [5.543, 4.683, 8.386], [2.738, 9.663, 13.113], [0.63, 6.106, 12.698], [9.965, 5.114, 13.255], [9.384, 4.408, 11.9], [2.829, 9.18, 11.575], [2.164, 1.002, 8.376], [8.248, 7.518, 13.508], [2.068, 5.464, 8.799], [0.97, 9.801, 15.249], [1.875, 10.136, 10.675], [8.333, 2.036, 11.423], [8.352, 6.4, 8.028], [6.032, 5.204, 6.913], [10.206, 9.215, 9.17], [9.887, 3.558, 24.687], [2.381, 10.418, 24.068], [8.191, 4.769, 22.759], [8.041, 0.454, 19.323], [4.923, 4.194, 18.887], [2.928, 1.512, 18.751], [3.824, 8.819, 24.517], [0.582, 5.469, 22.39], [6.579, 8.998, 20.014], [8.548, 9.391, 20.668], [10.466, 8.902, 26.332], [6.394, 3.795, 23.43], [2.412, 1.824, 25.993], [3.593, 1.782, 24.33], [4.643, 8.625, 20.884], [5.46, 5.791, 23.54], [9.689, 10.568, 14.478], [4.641, 3.6, 24.483], [9.199, 1.639, 24.483], [1.008, 10.67, 22.305], [0.672, 8.718, 22.121], [7.323, 4.974, 25.228], [6.394, 10.732, 23.473], [3.208, 5.367, 22.324], [10.278, 7.252, 24.446], [7.725, 7.965, 26.258], [6.449, 6.838, 25.307], [5.537, 6.87, 21.205], [10.392, 10.393, 24.192], [2.017, 3.774, 24.194], [2.493, 8.87, 26.147], [7.32, 2.181, 24.081], [7.059, 3.794, 15.796], [1.138, 7.145, 25.907], [2.235, 7.034, 24.208], [2.45, 1.876, 22.578], [7.484, 6.328, 21.71], [8.834, 7.491, 20.956], [2.404, 5.249, 26.216], [3.989, 1.483, 21.138], [7.57, 2.476, 21.351], [2.683, 7.013, 17.408], [9.282, 1.954, 20.579], [5.498, 1.756, 19.658], [9.232, 5.462, 24.448], [8.526, 9.77, 16.265], [1.685, 3.808, 22.001], [5.808, 4.447, 21.526], [1.711, 7.112, 22.277], [3.536, 5.395, 24.508], [1.024, 3.607, 25.888], [4.233, 9.712, 19.133], [8.894, 8.762, 24.853], [10.408, 1.642, 26.175], [6.668, 3.579, 19.938], [10.618, 3.59, 20.426], [2.704, 7.32, 20.216], [7.892, 10.555, 24.851], [6.156, 10.561, 18.8], [10.428, 5.432, 26.228], [2.208, 4.327, 18.306], [5.909, 8.61, 24.07], [7.963, 7.145, 23.724], [2.55, 10.517, 20.827], [4.454, 6.985, 25.568], [4.82, 0.243, 24.755], [8.598, 7.165, 17.148], [5.148, 10.275, 21.803], [9.646, 4.556, 18.902], [5.133, 1.986, 22.746], [3.499, 8.273, 22.544], [1.2, 10.492, 25.781], [7.088, 7.692, 14.782], [9.261, 8.688, 13.805], [5.611, 0.702, 16.813], [1.802, 7.551, 18.705], [7.993, 10.014, 22.364], [10.546, 3.218, 16.17], [4.826, 5.661, 22.024], [10.837, 6.643, 18.862], [3.822, 9.28, 16.224], [5.325, 2.118, 14.445], [3.488, 3.23, 18.422], [3.954, 2.966, 16.827], [9.82, 4.787, 16.861], [1.581, 9.257, 18.57], [4.551, 10.601, 15.517], [10.209, 1.879, 22.536], [9.596, 1.812, 15.644], [10.676, 2.765, 17.859], [7.948, 5.258, 19.889], [10.276, 4.053, 14.387], [4.276, 9.41, 10.945], [6.085, 3.634, 14.436], [10.223, 10.649, 20.637], [7.964, 0.608, 13.55], [4.944, 4.853, 14.453], [2.804, 10.44, 19.25], [8.398, 3.027, 18.925], [6.317, 8.626, 17.366], [3.097, 3.266, 20.603], [1.653, 3.113, 15.743], [7.653, 8.299, 16.373]]}, "run_times": ["melt and quench of 2 cells with the learned potential PET-MAD, 64 runs (175 atoms): 2,237 to 7,540 s each on 4 vCPUs (AMD EPYC, Intel Xeon).", "r²SCAN relaxation, 126 runs (175 atoms): 213 to 1,659 s each on 16 vCPUs (AMD EPYC, Intel Xeon).", "HSE06 single point, 3 runs (175 atoms): 982 to 1,616 s each on 16 vCPUs (AMD EPYC, Intel Xeon)."]}